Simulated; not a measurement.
{"formula": "Na5TlSe4", "space_group": "P2_1/m", "property": "electric field gradients and quadrupole couplings", "method": {"name": "r²SCAN+rVV10", "program": "dft", "known_error": "In our tests on 74 crystals, 83 quadrupole couplings of various elements lay typically 10% from the measured ones, and within 25% four times in five, though small ones can be far off."}, "notes": ["The gradients are for atoms at rest. Vzz is the tensor's principal value of largest size. A coupling is the size of eQVzz/h, for the isotope's tabulated quadrupole moment Q (Stone, IAEA, INDC(NDS)-0833, 2021). A site's number counts its element's sites in the structure's order.", "Spin–orbit coupling is left out, which can move the gradients at and beside Tl. In our tests it moved some heavy elements' by next to nothing, and Bi's in Bi₂Se₃ by over half.", "We haven't compared a gradient at Tl with measurement, so the known error doesn't cover it.", "The remaining notes are on the crystal's structure and ground state.", "The gap in r²SCAN+rVV10 is typically 20 to 30% too narrow, by our tests."], "caution": "Some of these results are doubtful; see the notes after them.", "values": {"sites": {"Na1": {"Vzz_1e21_V_per_m2": 0.54, "asymmetry": 0.87, "Vzz_axis": "at 86° to its shortest bond (to Se)", "isotope": "23Na", "quadrupole_coupling_size_MHz": 1.35, "highest_NQR_line_MHz": 0.756}, "Na2": {"Vzz_1e21_V_per_m2": -0.38, "asymmetry": 0.2, "Vzz_axis": "along b", "isotope": "23Na", "quadrupole_coupling_size_MHz": 0.957, "highest_NQR_line_MHz": 0.482}, "Na3": {"Vzz_1e21_V_per_m2": 0.51, "asymmetry": 0.32, "Vzz_axis": "towards a neighbouring Se", "isotope": "23Na", "quadrupole_coupling_size_MHz": 1.28, "highest_NQR_line_MHz": 0.648}, "Na4": {"Vzz_1e21_V_per_m2": 0.45, "asymmetry": 0.65, "Vzz_axis": "towards a neighbouring Se", "isotope": "23Na", "quadrupole_coupling_size_MHz": 1.13, "highest_NQR_line_MHz": 0.602}, "Tl": {"Vzz_1e21_V_per_m2": -4.34, "asymmetry": 0.58}, "Se1": {"Vzz_1e21_V_per_m2": 30.0, "asymmetry": 0.08}, "Se2": {"Vzz_1e21_V_per_m2": 28.8, "asymmetry": 0.1}, "Se3": {"Vzz_1e21_V_per_m2": 26.6, "asymmetry": 0.06}}}, "structure": {"cell": {"a": 6.97, "b": 9.23, "c": 8.073, "beta": 90.38}, "sites": [["Na", "2a", 0, 0, 0], ["Na", "2e", 0.0103, 0.25, 0.4826], ["Na", "2e", 0.3365, 0.25, 0.8353], ["Na", "4f", 0.3471, 0.5126, 0.3341], ["Tl", "2e", 0.6354, 0.25, 0.1704], ["Se", "2e", 0.2512, 0.25, 0.175], ["Se", "2e", 0.7707, 0.25, 0.8618], ["Se", "4f", 0.227, 0.5148, 0.6714]], "relaxed_in": "r²SCAN+rVV10", "starting_structure": "a guess, made by putting other elements into another crystal's structure, and relaxing or resizing it with learned potentials"}, "ground_state": {"method": "r²SCAN+rVV10", "program": "dft", "energy_above_hull_meV_per_atom": 0, "magnetic_order": "none"}, "notes_on_the_results": {"notes": ["Where the asymmetry is near 1, Vzz's sign and axis say little."]}, "run_times": {"this_property": ["r²SCAN+rVV10 single point with electric field gradients (20 atoms, 72 k-points): 11 s on 16 vCPUs (AMD EPYC)."]}}